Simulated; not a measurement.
{"formula": "Y2VO4(AsO4)", "space_group": "I-4m2", "property": "infrared spectrum", "method": {"name": "r²SCAN, from the harmonic vibrations at Γ and the Born charges", "program": "dft", "known_error": "In our tests of r²SCAN on 200 measured infrared and Raman lines of 41 crystals, half of the frequencies were within 1.6% and nine in ten within 7%, soft ones worst, but no intensity was compared with a measurement."}, "notes": ["By symmetry, the optical modes are 4A1 + 2B1, seen in Raman spectra alone; 7B2 + 9E, seen in both Raman and infrared spectra; and 2A2, seen in neither.", "Only a few kinds of bond are examined in naming a mode's motion, so it may also stretch others.", "The lines are at their harmonic, transverse frequencies. Stability away from Γ wasn't calculated. Intensities are areas, averaged over directions and for a mole of the formula as it's written. A relative one has the largest as 100, and is null where symmetry forbids the line. Brackets give the direction of the field that is absorbed. Only the main shares of the kinetic energy are given.", "The remaining notes are on the crystal's structure and ground state.", "In our tests on thirteen oxides of pentavalent V, the gap in r²SCAN was from 13% narrower than the measured one to 30% wider, and more often wider."], "values": {"infrared_active_lines": 16, "strongest_line_cm-1": 791, "its_intensity_km_per_mol": 3891, "total_intensity_km_per_mol": 9888, "highest_polar_longitudinal_frequency_cm-1": 953, "lines": [{"frequency_cm-1": 91, "symmetry": "A2", "relative_intensity": null, "raman_active": false, "kinetic_energy": "O 100%"}, {"frequency_cm-1": 131, "symmetry": "E (⊥ c)", "relative_intensity": 0, "raman_active": true, "kinetic_energy": "O 33%, Y 29%, As 24%"}, {"frequency_cm-1": 161, "symmetry": "B2 (∥ c)", "relative_intensity": 0, "raman_active": true, "kinetic_energy": "Y 80%"}, {"frequency_cm-1": 167, "symmetry": "E (⊥ c)", "relative_intensity": 0, "raman_active": true, "kinetic_energy": "O 62%, Y 38%"}, {"frequency_cm-1": 191, "symmetry": "A2", "relative_intensity": null, "raman_active": false, "kinetic_energy": "O 100%"}, {"frequency_cm-1": 205, "symmetry": "E (⊥ c)", "relative_intensity": 22, "raman_active": true, "kinetic_energy": "Y 53%, O 28%"}, {"frequency_cm-1": 248, "symmetry": "B1", "relative_intensity": null, "raman_active": true, "kinetic_energy": "O 100%"}, {"frequency_cm-1": 248, "symmetry": "B2 (∥ c)", "relative_intensity": 32, "raman_active": true, "kinetic_energy": "Y 49%, O 42%"}, {"frequency_cm-1": 253, "symmetry": "E (⊥ c)", "relative_intensity": 0, "raman_active": true, "kinetic_energy": "O 50%, Y 25%"}, {"frequency_cm-1": 259, "symmetry": "B2 (∥ c)", "relative_intensity": 1, "raman_active": true, "kinetic_energy": "O 36%, As 26%, Y 25%"}, {"frequency_cm-1": 293, "symmetry": "E (⊥ c)", "relative_intensity": 11, "raman_active": true, "kinetic_energy": "O 87%"}, {"frequency_cm-1": 313, "symmetry": "E (⊥ c)", "relative_intensity": 3, "raman_active": true, "kinetic_energy": "O 75%"}, {"frequency_cm-1": 344, "symmetry": "B1", "relative_intensity": null, "raman_active": true, "kinetic_energy": "O 100%"}, {"frequency_cm-1": 388, "symmetry": "A1", "relative_intensity": null, "raman_active": true, "kinetic_energy": "O 100%"}, {"frequency_cm-1": 408, "symmetry": "E (⊥ c)", "relative_intensity": 6, "raman_active": true, "kinetic_energy": "O 85%"}, {"frequency_cm-1": 450, "symmetry": "B2 (∥ c)", "relative_intensity": 6, "raman_active": true, "kinetic_energy": "O 62%, As 21%"}, {"frequency_cm-1": 470, "symmetry": "A1", "relative_intensity": null, "raman_active": true, "kinetic_energy": "O 100%"}, {"frequency_cm-1": 495, "symmetry": "B2 (∥ c)", "relative_intensity": 0, "raman_active": true, "kinetic_energy": "O 78%"}, {"frequency_cm-1": 791, "symmetry": "E (⊥ c)", "relative_intensity": 100, "raman_active": true, "kinetic_energy": "O 78%", "motion": "stretches As–O"}, {"frequency_cm-1": 829, "symmetry": "B2 (∥ c)", "relative_intensity": 57, "raman_active": true, "kinetic_energy": "O 65%, V 32%", "motion": "stretches V–O"}, {"frequency_cm-1": 837, "symmetry": "E (⊥ c)", "relative_intensity": 10, "raman_active": true, "kinetic_energy": "O 74%, V 21%", "motion": "stretches V–O"}, {"frequency_cm-1": 860, "symmetry": "B2 (∥ c)", "relative_intensity": 3, "raman_active": true, "kinetic_energy": "O 82%, As 15%", "motion": "stretches As–O"}, {"frequency_cm-1": 874, "symmetry": "A1", "relative_intensity": null, "raman_active": true, "kinetic_energy": "O 100%", "motion": "stretches As–O"}, {"frequency_cm-1": 912, "symmetry": "A1", "relative_intensity": null, "raman_active": true, "kinetic_energy": "O 100%", "motion": "stretches V–O"}]}, "structure": {"cell": {"a": 7.099, "c": 6.291}, "sites": [["Y", "2a", 0, 0, 0], ["Y", "2c", 0, 0.5, 0.25], ["V", "2b", 0, 0, 0.5], ["As", "2d", 0, 0.5, 0.75], ["O", "8i", 0.1837, 0, 0.6747], ["O", "8i", 0.3187, 0, 0.0765]], "relaxed_in": "r²SCAN", "starting_structure": "a calculated one, made by putting other elements into a structure from the Materials Project or the Crystallography Open Database and relaxing it with the learned potential PET-OMat"}, "ground_state": {"method": "r²SCAN", "program": "dft", "energy_above_hull_meV_per_atom": 0, "magnetic_order": "none"}, "notes_on_the_results": {"notes": ["The Born charges, as means over directions and each element's atoms, are 4.21 for Y, 3.78 for V, 3.62 for As and −1.98 for O. A line's dipole needn't follow from the mean Born charges, since their principal values run from 3.24 to 4.85 for V and from −3.80 to −0.78 for O."]}, "run_times": {"this_property": ["r²SCAN DFPT Γ-point phonons, permittivity and Born charges with their ground state (12 atoms, 4×4×4 k-mesh, further k-points of its own for the field's response): 21 s on 16 vCPUs (AMD EPYC)."]}}